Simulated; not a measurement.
{"case": "Se in place of As or P at the interface of In₀.₅Ga₀.₅P on GaAs(001)", "method": "The results below are calculated by density functional theory, and not measured. Each follows the name of its functional. The learned potential PET-MAD relaxed 72 starting structures. From its lowest and displacements of the best, r²SCAN in our DFT code (PAW, 500 eV, Gaussian smearing of 0.1 eV) relaxed 18 to 0.02 eV/Å on a shifted 3×3 k-mesh, and gave the listed sites' values on 7×7. The cell keeps the clean superlattice's size. HSE06, also in our DFT code, ran on the whole cell at r²SCAN's structures. Its value is its difference from r²SCAN on 2×2, added to r²SCAN's. Taking that on 2×2 with another shift instead moves the energies and shifts that are given by up to 0.03 eV. Band edges are the bulk crystal's in the same functional, placed in the cell by the potential at its atoms. For the lower density, only each region's lowest site, and any undistorted rival of a distorted one, were relaxed again by r²SCAN in a wider cell, with spin where they had it and values on 4×4. The meshes leave a change of under about 0.03 eV between the densities unresolved. A site has spin only where a moment is given. Nothing has spin–orbit coupling.", "check_against_measurements": "Eight partition energies, of B, P and As between Si or Ge and SiGe and of Be and Zn at junctions on GaAs and InP, were compared with values worked out from measured concentrations, after scaling to the measured alloy where that differed. r²SCAN had the preferred side right in all eight and missed them by 0.05 eV (root mean square), and HSE06 by 0.07 eV, against 0.12 eV for guessing no preference. Arsenic was tested only against Ge, and the values on Si are means over two ordered alloys, of which that with 25% Ge gave P no preference. No measurement tested the segregation energies to the interface itself, the shifts, the offsets, any interstitial, any other dopant or host, or any other sort of junction.", "numerical_checks": "In 13 cases at such junctions, r²SCAN single points in VASP came within 0.02 eV of our DFT code's for one segregation energy each and any shift, and a finer k-mesh moved those by up to 0.02 eV. A longer search found no lower site for that energy. In eight more, with Li, Na, Cu, Br, Tl, Pb, Sc and Cd, r²SCAN in VASP came within 0.03 eV.", "limits": "This is one ordered interface at 0 K, with one dopant atom in each cell. It has no steps, dislocations, vacancies, clusters or second phases, which can dominate a real sample, and nothing tests whether so much of the dopant would dissolve.", "interface": "Calculated figures here are r²SCAN's, unless another method is named. The cell is a coherent (001) superlattice of 30 Å of GaAs and 27 Å of In₀.₅Ga₀.₅P, in the zinc-blende structure, at r²SCAN's lattice constant of GaAs (a = 5.667 Å). The In₀.₅Ga₀.₅P is compressed by 0.2% in the plane. The In₀.₅Ga₀.₅P is an ordered stand-in for the random alloy, in which every P has two In and two Ga neighbours. Its cations have the CuAu order, along an axis in the interface's plane. At both interfaces the GaAs ends in As, which bonds to In and Ga. The atoms and the period were relaxed in r²SCAN from the ideal lattice's sites. No intermixed or stepped interface was tried, and there are no dislocations.", "definitions": "The segregation energy is that of the cell with Se on the lowest site found at the interface, less that with it on the lowest found in one side's interior, both in place of As or P. It is negative where the dopant prefers the interface, which reaches from about 3.8 Å under the boundary to 2.9 Å over it. The boundary is the height at which GaAs, below, meets In₀.₅Ga₀.₅P. The energies in sites count from that lowest site at the interface. Every cell is neutral and has one dopant, so in an interior too the dopants form a sheet. Its carriers can pass to the other side, 1 to 2 nm away, so that reference isn't a bulk crystal's at a set Fermi level. The shift is the rise that the dopant gives to the bands of In₀.₅Ga₀.₅P against those of GaAs, from the electrostatic potential at each side's deep atoms, followed along its slope to the boundary. Only one of the cell's two interfaces is doped. An offset is the edge of In₀.₅Ga₀.₅P less that of GaAs. Sites that replace different atoms are compared at the chemical potentials that the crystals GaAs, GaP and InP set. It wasn't tried in place of Ga or In or as an interstitial, where it may lie lower.", "dopant_density_in_1e14_per_cm2": 1.56, "segregation_energy_eV": {"from the interior of GaAs": {"r2SCAN": -0.15, "HSE06": -0.11}, "from the interior of In₀.₅Ga₀.₅P": {"r2SCAN": 0.02, "HSE06": 0.01}}, "band_offset_shift_eV": {"r2SCAN": null, "HSE06": null}, "lowest_site_at_the_interface": {"relaxed_in": "r2SCAN", "place": "the second atomic layer of In₀.₅Ga₀.₅P", "sort": "in place of P", "height_over_the_boundary_A": 2.2, "neighbours": "2 Ga at 2.56 Å and 2 In at 2.68 Å", "replaces_atom": 89}, "partition_energy_eV": {"inside In₀.₅Ga₀.₅P less inside GaAs": {"r2SCAN": -0.18, "HSE06": -0.12}}, "band_offsets_eV": {"r2SCAN": {"clean": {"valence": -0.23, "conduction": 0.2}}, "HSE06": {"clean": {"valence": -0.27, "conduction": 0.16}}}, "at_a_lower_density_in_r2SCAN": {"dopant_density_in_1e14_per_cm2": 0.78, "segregation_energy_eV": {"from the interior of GaAs": -0.15, "from the interior of In₀.₅Ga₀.₅P": 0.01}, "band_offset_shift_eV": null, "neighbours_at_the_interface": "2 Ga at 2.56 to 2.57 Å and 2 In at 2.68 to 2.69 Å"}, "sites": [{"relaxed_in": "r2SCAN", "place": "the interior of GaAs", "sort": "in place of As", "height_over_the_boundary_A": -14.9, "neighbours": "4 Ga at 2.56 Å", "replaces_atom": 41, "counts_as_the_interface": false, "energy_eV": {"r2SCAN": 0.15, "HSE06": 0.11}}, {"relaxed_in": "r2SCAN", "place": "the seventh atomic layer of GaAs", "sort": "in place of As", "height_over_the_boundary_A": -9.3, "neighbours": "4 Ga at 2.56 Å", "replaces_atom": 57, "counts_as_the_interface": false, "energy_eV": {"r2SCAN": 0.15}}, {"relaxed_in": "r2SCAN", "place": "the third atomic layer of GaAs", "sort": "in place of As", "height_over_the_boundary_A": -3.6, "neighbours": "4 Ga at 2.54 to 2.57 Å", "replaces_atom": 73, "counts_as_the_interface": true, "energy_eV": {"r2SCAN": 0.15}, "band_offset_shift_eV": {"r2SCAN": null}}, {"relaxed_in": "r2SCAN", "place": "the first atomic layer of GaAs", "sort": "in place of As", "height_over_the_boundary_A": -0.8, "neighbours": "3 Ga at 2.54 to 2.58 Å and 1 In at 2.68 Å", "replaces_atom": 81, "counts_as_the_interface": true, "energy_eV": {"r2SCAN": 0.07, "HSE06": 0.05}, "band_offset_shift_eV": {"r2SCAN": null, "HSE06": null}}, {"relaxed_in": "r2SCAN", "place": "the second atomic layer of In₀.₅Ga₀.₅P", "sort": "in place of P", "height_over_the_boundary_A": 2.2, "neighbours": "2 Ga at 2.56 Å and 2 In at 2.68 Å", "replaces_atom": 89, "counts_as_the_interface": true, "energy_eV": {"r2SCAN": 0.0, "HSE06": 0.0}, "band_offset_shift_eV": {"r2SCAN": null, "HSE06": null}}, {"relaxed_in": "r2SCAN", "place": "the interior of In₀.₅Ga₀.₅P", "sort": "in place of P", "height_over_the_boundary_A": 13.5, "neighbours": "2 Ga at 2.56 to 2.57 Å and 2 In at 2.67 Å", "replaces_atom": 121, "counts_as_the_interface": false, "energy_eV": {"r2SCAN": -0.02, "HSE06": -0.01}}], "change_in_an_electrons_potential_energy": {"about": "In r²SCAN, with the dopant on that lowest site: the median over the other atoms in slices of 4 Å, against the deep atoms of GaAs.", "height_over_the_boundary_A": [-29, -26, -22, -18, -13, -10, -6, -2, 2, 6, 10, 14, 18, 22, 26], "eV": [0.03, 0.03, 0.02, 0.02, -0.01, -0.04, -0.09, -0.2, -0.38, -0.22, -0.1, -0.05, -0.01, 0.01, 0.02]}, "why_null": ["For r²SCAN's shift, HSE06's shift, the lower density's shift and a shift in sites: the doped cell has a partly filled band or bent bands, so that the shift depends on where it's read."], "structures": {"about": "Cartesian positions in Å, both relaxed in r²SCAN. The doped one has the lowest site at the interface, and began from PET-MAD's relaxed structure. Atoms count from 1.", "cell": [[8.0147, 0.0, 0.0], [0.0, 8.0147, 0.0], [0.0, 0.0, 56.9266]], "boundary_z": 29.83, "clean": ["As 4.111 2.027 0.758", "As 0.104 6.034 0.758", "As 3.902 5.989 0.758", "As -0.105 1.981 0.758", "Ga 0.000 0.000 2.186", "Ga 4.007 4.008 2.186", "Ga 4.007 0.001 2.144", "Ga -0.001 4.008 2.144", "As 2.012 0.024 3.584", "As 6.020 4.031 3.584", "As 6.001 -0.023 3.584", "As 1.994 3.984 3.584", "Ga 2.003 2.004 5.021", "Ga 6.010 6.011 5.021", "Ga 2.003 6.011 4.979", "Ga 6.011 2.004 4.979", "As 4.016 2.007 6.417", "As 0.009 6.014 6.417", "As 3.998 6.009 6.417", "As -0.009 2.001 6.417", "Ga 0.000 0.000 7.835", "Ga 4.007 4.008 7.836", "Ga 4.007 0.000 7.831", "Ga -0.001 4.008 7.831", "As 2.004 0.003 9.249", "As 6.011 4.010 9.250", "As 6.010 -0.002 9.250", "As 2.002 4.005 9.250", "Ga 2.003 2.004 10.668", "Ga 6.010 6.011 10.668", "Ga 2.003 6.011 10.664", "Ga 6.011 2.004 10.664", "As 4.008 2.004 12.082", "As 0.001 6.011 12.082", "As 4.006 6.011 12.082", "As -0.001 2.004 12.082", "Ga 0.000 0.000 13.499", "Ga 4.007 4.007 13.499", "Ga 4.007 0.000 13.499", "Ga 0.000 4.007 13.499", "As 2.003 0.000 14.915", "As 6.010 4.007 14.915", "As 6.011 0.000 14.915", "As 2.004 4.007 14.915", "Ga 2.004 2.003 16.332", "Ga 6.011 6.011 16.332", "Ga 2.003 6.011 16.332", "Ga 6.011 2.004 16.332", "As 4.007 2.002 17.748", "As 0.000 6.009 17.748", "As 4.007 6.012 17.748", "As 0.000 2.004 17.748", "Ga 0.000 -0.001 19.162", "Ga 4.007 4.007 19.162", "Ga 4.007 0.000 19.167", "Ga 0.000 4.007 19.167", "As 2.001 -0.002 20.581", "As 6.008 4.006 20.581", "As 6.013 0.000 20.581", "As 2.006 4.008 20.581", "Ga 2.003 2.003 21.995", "Ga 6.011 6.011 21.995", "Ga 2.003 6.010 21.999", "Ga 6.010 2.003 22.000", "As 4.004 1.994 23.413", "As -0.003 6.001 23.413", "As 4.009 6.020 23.413", "As 0.002 2.012 23.414", "Ga -0.001 -0.001 24.809", "Ga 4.007 4.007 24.809", "Ga 4.006 0.000 24.851", "Ga -0.001 4.007 24.851", "As 1.979 -0.009 26.246", "As 5.987 3.998 26.246", "As 6.033 0.009 26.246", "As 2.026 4.016 26.246", "Ga 2.003 2.004 27.644", "Ga 6.010 6.011 27.644", "Ga 2.002 6.011 27.686", "Ga 6.010 2.003 27.686", "As 3.983 1.899 29.072", "As -0.024 5.906 29.072", "As 4.029 6.116 29.072", "As 0.022 2.108 29.071", "In -0.001 0.000 30.570", "In 4.006 4.007 30.571", "Ga 4.006 0.000 30.624", "Ga -0.001 4.007 30.624", "P 2.076 -0.110 32.015", "P 6.084 3.898 32.015", "P 5.936 0.110 32.015", "P 1.929 4.117 32.015", "In 2.003 2.004 33.413", "In 6.010 6.012 33.413", "Ga 2.002 6.011 33.458", "Ga 6.010 2.004 33.458", "P 4.082 1.916 34.856", "P 0.075 5.923 34.856", "P 3.931 6.100 34.856", "P -0.077 2.092 34.856", "In -0.001 0.000 36.274", "In 4.006 4.008 36.274", "Ga 4.006 0.000 36.279", "Ga -0.001 4.008 36.279", "P 2.088 -0.088 37.697", "P 6.095 3.919 37.697", "P 5.925 0.089 37.697", "P 1.918 4.096 37.697", "In 2.003 2.004 39.115", "In 6.010 6.011 39.115", "Ga 2.003 6.011 39.119", "Ga 6.010 2.004 39.119", "P 4.091 1.918 40.537", "P 0.084 5.926 40.537", "P 3.922 6.097 40.537", "P -0.086 2.090 40.537", "In -0.001 0.001 41.958", "In 4.007 4.008 41.958", "Ga 4.007 0.000 41.958", "Ga 0.000 4.008 41.958", "P 2.089 -0.085 43.378", "P 6.097 3.922 43.378", "P 5.924 0.086 43.378", "P 1.917 4.094 43.378", "In 2.003 2.004 44.798", "In 6.010 6.011 44.799", "Ga 2.003 6.012 44.799", "Ga 6.010 2.004 44.798", "P 4.093 1.919 46.219", "P 0.085 5.927 46.219", "P 3.921 6.096 46.219", "P -0.087 2.089 46.219", "In 0.000 0.001 47.642", "In 4.007 4.008 47.642", "Ga 4.007 0.000 47.637", "Ga 0.000 4.008 47.637", "P 2.092 -0.084 49.060", "P 6.099 3.923 49.060", "P 5.922 0.085 49.060", "P 1.915 4.093 49.060", "In 2.003 2.004 50.482", "In 6.010 6.011 50.482", "Ga 2.003 6.012 50.477", "Ga 6.010 2.004 50.477", "P 4.095 1.928 51.900", "P 0.088 5.936 51.900", "P 3.918 6.087 51.900", "P -0.089 2.080 51.900", "In -0.001 0.000 53.343", "In 4.007 4.008 53.343", "Ga 4.007 0.000 53.299", "Ga 0.000 4.008 53.299", "P 2.113 -0.073 54.741", "P 6.120 3.934 54.742", "P 5.901 0.074 54.741", "P 1.894 4.081 54.742", "In 2.003 2.004 56.186", "In 6.010 6.012 56.186", "Ga 2.003 6.011 56.133", "Ga 6.010 2.004 56.133"], "doped": ["As 4.107 2.036 0.759", "As 0.100 6.043 0.759", "As 3.896 5.997 0.759", "As -0.111 1.990 0.759", "Ga 0.000 0.011 2.184", "Ga 4.007 4.018 2.184", "Ga 4.007 0.010 2.141", "Ga 0.000 4.018 2.141", "As 2.014 0.039 3.578", "As 6.022 4.046 3.578", "As 6.003 -0.009 3.579", "As 1.995 3.999 3.579", "Ga 2.010 2.020 5.014", "Ga 6.017 6.027 5.013", "Ga 2.010 6.027 4.970", "Ga 6.017 2.020 4.970", "As 4.025 2.028 6.406", "As 0.017 6.035 6.406", "As 4.005 6.029 6.406", "As -0.002 2.022 6.406", "Ga 0.012 0.023 7.822", "Ga 4.020 4.030 7.822", "Ga 4.020 0.023 7.816", "Ga 0.012 4.030 7.817", "As 2.019 0.030 9.233", "As 6.026 4.037 9.234", "As 6.024 0.024 9.233", "As 2.017 4.032 9.233", "Ga 2.023 2.032 10.649", "Ga 6.030 6.040 10.649", "Ga 2.023 6.040 10.644", "Ga 6.030 2.032 10.644", "As 4.028 2.037 12.061", "As 0.022 6.045 12.060", "As 4.026 6.044 12.061", "As 0.020 2.036 12.061", "Ga 0.025 0.034 13.474", "Ga 4.032 4.042 13.473", "Ga 4.032 0.034 13.475", "Ga 0.026 4.042 13.473", "As 2.030 0.039 14.890", "As 6.038 4.047 14.885", "As 6.038 0.039 14.889", "As 2.030 4.046 14.888", "Ga 2.034 2.044 16.302", "Ga 6.042 6.050 16.300", "Ga 2.034 6.050 16.303", "Ga 6.043 2.046 16.299", "As 4.042 2.050 17.713", "As 0.031 6.053 17.717", "As 4.041 6.055 17.716", "As 0.031 2.051 17.716", "Ga 0.034 0.046 19.124", "Ga 4.043 4.052 19.129", "Ga 4.048 0.048 19.125", "Ga 0.036 4.052 19.135", "As 2.042 0.052 20.530", "As 6.045 4.054 20.549", "As 6.051 0.050 20.545", "As 2.044 4.058 20.548", "Ga 2.046 2.048 21.952", "Ga 6.051 6.062 21.957", "Ga 2.048 6.073 21.948", "Ga 6.051 2.052 21.965", "As 4.043 2.043 23.378", "As 0.048 6.065 23.362", "As 4.047 6.078 23.373", "As 0.049 2.061 23.373", "Ga 0.036 0.052 24.773", "Ga 4.047 4.064 24.758", "Ga 4.053 0.051 24.819", "Ga 0.058 4.070 24.783", "As 2.019 0.038 26.214", "As 6.047 4.070 26.160", "As 6.077 0.063 26.225", "As 2.070 4.069 26.207", "Ga 2.048 2.054 27.600", "Ga 6.056 6.048 27.599", "Ga 2.047 6.060 27.652", "Ga 6.065 2.097 27.610", "As 4.049 1.999 29.004", "As 0.016 5.931 29.048", "As 4.080 6.148 29.036", "As 0.061 2.181 29.032", "In -0.096 0.058 30.467", "In 4.016 4.059 30.573", "Ga 4.138 0.086 30.489", "Ga 0.003 4.044 30.626", "Se 2.089 -0.101 32.008", "P 6.087 3.909 32.015", "P 5.947 0.123 32.019", "P 1.929 4.137 32.024", "In 1.965 2.114 33.515", "In 5.982 6.011 33.421", "Ga 1.941 5.910 33.599", "Ga 5.993 2.018 33.465", "P 4.069 1.901 34.877", "P 0.003 5.880 34.924", "P 3.915 6.076 34.891", "P -0.125 2.080 34.900", "In -0.035 -0.021 36.316", "In 3.975 3.986 36.321", "Ga 3.977 -0.019 36.317", "Ga -0.082 3.979 36.358", "P 2.056 -0.107 37.727", "P 6.030 3.876 37.781", "P 5.890 0.065 37.736", "P 1.875 4.073 37.723", "In 1.964 1.985 39.151", "In 5.965 5.989 39.163", "Ga 1.965 5.987 39.153", "Ga 5.956 1.966 39.190", "P 4.039 1.882 40.589", "P 0.047 5.904 40.570", "P 3.877 6.076 40.577", "P -0.121 2.061 40.577", "In -0.035 -0.026 41.998", "In 3.970 3.984 41.993", "Ga 3.956 -0.029 42.008", "Ga -0.035 3.984 41.991", "P 2.046 -0.112 43.425", "P 6.062 3.902 43.407", "P 5.887 0.064 43.410", "P 1.881 4.073 43.411", "In 1.970 1.985 44.831", "In 5.979 5.991 44.829", "Ga 1.967 5.986 44.837", "Ga 5.978 1.984 44.826", "P 4.062 1.903 46.245", "P 0.051 5.907 46.250", "P 3.890 6.078 46.247", "P -0.120 2.073 46.246", "In -0.027 -0.015 47.665", "In 3.981 3.991 47.667", "Ga 3.981 -0.015 47.660", "Ga -0.030 3.991 47.665", "P 2.067 -0.095 49.079", "P 6.073 3.911 49.083", "P 5.897 0.074 49.080", "P 1.889 4.081 49.080", "In 1.983 1.994 50.500", "In 5.991 6.002 50.500", "Ga 1.983 6.002 50.494", "Ga 5.990 1.993 50.496", "P 4.076 1.923 51.915", "P 0.069 5.931 51.914", "P 3.899 6.082 51.914", "P -0.108 2.074 51.914", "In -0.014 -0.004 53.355", "In 3.993 4.004 53.354", "Ga 3.993 -0.004 53.309", "Ga -0.014 4.004 53.308", "P 2.101 -0.072 54.749", "P 6.108 3.935 54.748", "P 5.888 0.074 54.749", "P 1.881 4.082 54.749", "In 1.997 2.006 56.190", "In 6.004 6.013 56.190", "Ga 1.996 6.013 56.136", "Ga 6.003 2.006 56.135"]}, "run_times": ["r²SCAN relaxation in our DFT code, 19 runs (160 atoms): 186 to 1,281 s each on 16 vCPUs (AMD EPYC, Intel Xeon).", "search of the dopant's sites with the learned potential PET-MAD (160 atoms): 105 s on 16 vCPUs (Intel Xeon).", "r²SCAN single point in our DFT code, 12 runs (2 to 160 atoms): 5 to 139 s each on 16 vCPUs (AMD EPYC).", "r²SCAN single point in our DFT code, 13 runs (160 atoms): 230 to 555 s each on 32 vCPUs (AMD EPYC).", "HSE06 single point in our DFT code, 10 runs (160 atoms): 162 to 247 s each on 32 vCPUs (AMD EPYC).", "HSE06 single point in our DFT code, 2 runs (2 atoms): 9 s each on 16 vCPUs (AMD EPYC).", "r²SCAN relaxation in our DFT code, 4 runs (320 atoms): 185 to 714 s each on 32 vCPUs (AMD EPYC).", "r²SCAN single point in our DFT code, 4 runs (320 atoms): 491 to 1,395 s each on 60 vCPUs (AMD EPYC, Intel Xeon).", "r²SCAN band edges of a bulk crystal in our DFT code, 4 runs (2 to 8 atoms): 2 to 15 s each on 16 vCPUs (AMD EPYC).", "HSE06 band edges of a bulk crystal in our DFT code, 2 runs (2 to 8 atoms): 8 to 30 s each on 16 vCPUs (AMD EPYC)."]}